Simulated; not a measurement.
{"material": "C2/m Sr₂Ru₃O₁₀(110) on P6₃/mmc Ti₂AlN(0001)", "family": "joints between two conductors", "design": {"substrate": "Ti2AlN", "film": "Sr2Ru3O10", "fit": 1}, "method": "One abrupt interface between two stoichiometric slabs in vacuum, at 0 K, with the film strained to the substrate. Indices are on the axes of each space group's standard setting. Each crystal was relaxed beforehand in r²SCAN+rVV10 in VASP. The learned potential PET-MAD ranked its faces and endings, and with D3 chose the arrangement, and but for magnetic metals and some other magnets set the film's thinning and inner displacements and each slab's far face, which DFT holds as they are. r²SCAN+rVV10 in our DFT code (PAW, 480 eV, dipole correction) relaxed up to 6 Å on each side of the interface, and the same atoms of each slab alone, for up to three pairs of endings. The values are those of the pair with the highest work of separation less the cost of its two cuts, which is the potential's less what the bare slabs gain in DFT.", "check_against_measurements": {"summary": "The works were compared with published values for 30 pairs. The 6 pairs of solid elements, whose values rest on estimated surface energies, were 0.27 J/m² off (root mean square), but the 24 of a metal on a carbide, nitride or boride, mostly measured as liquid drops and then raised by 28% (the median by which the solid metals' calculated surface energies exceed their liquids' measured surface tensions), were 1.3 J/m² too high on average, and their differences hardly beat predicting none (1.15 against 1.26 J/m²). The work functions of 41 faces, nearly all of elements, were 0.31 eV off, and 0.11 eV too low on average. Works between other compounds, and the distance, are unchecked. About a fifth of the library was added after this comparison: most of its magnets, ordered alloys and semimetals, every crystal of over 24 atoms, and those with Pr, Nd or a noble gas.", "properties": {"work of separation": {"bar": "missed, with an error in a change of 1.18 J/m², against a bar of 0.45 and 1.44 for predicting no change", "least_change_taken_as_resolved": "1.45 J/m²"}, "contact potential": {"bar": "missed, with an error in a change of 0.41 eV, against a bar of 0.30 and 0.82 for predicting no change", "least_change_taken_as_resolved": "0.45 eV"}}}, "warnings": ["Nothing tests how far the two crystals would react in time, or whether this interface could be grown. Other faces, endings or oxygen contents can give very different values."], "caution": "Some of these results are doubtful; see the notes after them.", "substrate": {"formula": "Ti2AlN", "space_group": "P6_3/mmc", "lattice_lengths_A": [2.975, 2.975, 13.605], "face": "(0001)", "cells_in_the_ending": 1, "outer_planes_before_relaxing": "Ti, N at 1.2 Å, Ti at 2.3 Å", "on_the_relaxed_bare_face": "each element's outermost atom lies at a depth of 0.0 Å for Ti, 1.1 Å for N and 4.5 Å for Al", "bare_work_function_eV": 4.87}, "film": {"formula": "Sr2Ru3O10", "space_group": "C2/m", "lattice_lengths_A": [11.014, 5.528, 6.541], "face": "(110)", "cells_in_the_ending": 1, "outer_planes_before_relaxing": "O, Sr at 0.3 Å, RuO₂ at 0.7 Å, O₂ at 1.1 Å", "on_the_relaxed_bare_face": "each element's outermost atom lies at a depth of 0.0 Å for O, 1.2 Å for Ru and 1.6 Å for Sr", "note": "The lattice lengths are the unstrained crystal's, and the bare levels the strained film's.", "bare_work_function_eV": 5.36}, "fit": "3 cells of Sr₂Ru₃O₁₀(110) on 15 of Ti₂AlN(0001), with [1-12] along [5-4-10], in 115.0 Å² and 255 atoms; the film is strained by −0.5% and −2.1% in the plane and +1.5% along its normal", "values": {"work_of_separation_J_per_m2": 8.63, "shortest_distance_across_A": 1.87, "contact_potential_eV": 0.49}, "standard_errors": {}, "definitions": {"work_of_separation_J_per_m2": "The energy to part the interface into two relaxed slabs, with the film still strained.", "shortest_distance_across_A": "The shortest distance between an atom of the substrate and one of the film.", "contact_potential_eV": "The film's work function less the substrate's, on the bare faces that join."}, "search": ["the learned potential PET-MAD, with D3's dispersion, relaxed 32 placings of 2 pairs of endings, and has a work of separation of 8.84 J/m² for this one", "Ti₂AlN ends, before relaxing and in one cell of its face, in Ti, N at 1.2 Å, Ti at 2.3 Å", "Sr₂Ru₃O₁₀ ends, before relaxing and in one cell of its face, in O, Sr at 0.3 Å, RuO₂ at 0.7 Å, O₂ at 1.1 Å"], "other_endings": [], "bonding": "shortest distance across 1.87 Å (O–Ti, the film's atom first); contacts within 1.17 times their covalent radii and 0.7 Å of both atoms' shortest: O–Ti 39.1 per nm² at 1.87–2.51 Å, Ru–Ti 0.9 per nm² at 2.52 Å", "structure": {"cell_A": [[-1.488, 7.73, 0.0], [-14.876, 0.0, 0.0], [0.0, 0.0, 40.96]], "symbols": "Al Ti N Ti Al Ti N Ti Al Ti N Ti Al Ti N Ti Al Ti N Ti Al Ti N Ti Al Ti N Ti Al Ti N Ti Al Ti N Ti Al Ti N Ti Al Ti N Ti Al Ti N Ti Al Ti N Ti Al Ti N Ti Al Ti N Ti Al Ti N Ti Al Ti N Ti Al Ti N Ti Al Ti N Ti Al Ti N Ti Al Ti N Ti Al Ti N Ti Al Ti N Ti Al Ti N Ti Al Ti N Ti Al Ti N Ti Al Ti N Ti Al Ti N Ti Al Ti N Ti Al Ti N Ti O Sr O O Ru O O Ru O O Ru O O Sr O O Sr O O Ru O O Ru O O Ru O O Sr O O Sr O O Ru O O Ru O O Ru O O Sr O O Sr O O Ru O O Ru O O Ru O O Sr O O Sr O O Ru O O Ru O O Ru O O Sr O O Sr O O Ru O O Ru O O Ru O O Sr O O Sr O O Ru O O Ru O O Ru O O Sr O O Sr O O Ru O O Ru O O Ru O O Sr O O Sr O O Ru O O Ru O O Ru O O Sr O", "substrate_atoms": 120, "positions_from_the_learned_potential_A": [[-11.9, 1.71, 6.76], [-10.41, 0.86, 8.99], [-11.9, 0.0, 10.16], [-11.9, 1.72, 11.32], [-10.41, 0.86, 13.53], [-11.92, 1.69, 15.73], [-13.37, 7.71, 16.89], [-10.4, 0.81, 18.08], [-13.39, 4.29, 6.76], [-11.9, 3.43, 8.99], [-13.39, 2.58, 10.16], [-13.39, 4.29, 11.32], [-11.9, 3.44, 13.53], [-13.41, 4.27, 15.76], [-13.41, 2.55, 16.97], [-11.88, 3.41, 18.01], [-14.87, 6.87, 6.76], [-13.39, 6.01, 8.99], [-14.88, 5.15, 10.16], [-14.88, 6.87, 11.32], [-13.39, 6.01, 13.53], [-14.85, 6.87, 15.74], [-14.86, 5.16, 16.93], [-13.29, 5.96, 18.05], [-8.92, 1.71, 6.76], [-7.44, 0.86, 8.99], [-8.93, 0.0, 10.16], [-8.93, 1.72, 11.32], [-7.44, 0.86, 13.53], [-8.94, 1.71, 15.68], [-10.42, 7.72, 16.83], [-7.44, 0.88, 17.94], [-10.41, 4.29, 6.76], [-8.93, 3.43, 8.99], [-10.41, 2.58, 10.16], [-10.41, 4.29, 11.32], [-8.93, 3.44, 13.53], [-10.42, 4.28, 15.67], [-10.42, 2.55, 16.82], [-8.95, 3.48, 18.01], [-11.9, 6.87, 6.76], [-10.41, 6.01, 8.99], [-11.9, 5.15, 10.16], [-11.9, 6.87, 11.32], [-10.41, 6.01, 13.53], [-11.89, 6.85, 15.71], [-11.87, 5.12, 16.82], [-10.38, 5.98, 18.04], [-5.95, 1.71, 6.76], [-4.46, 0.86, 8.99], [-5.95, 0.0, 10.16], [-5.95, 1.72, 11.32], [-4.46, 0.86, 13.53], [-5.94, 1.74, 15.69], [-5.96, 0.01, 16.8], [-4.52, 0.87, 18.05], [-7.44, 4.29, 6.76], [-5.95, 3.43, 8.99], [-7.44, 2.58, 10.16], [-7.44, 4.29, 11.32], [-5.95, 3.44, 13.53], [-7.43, 4.3, 15.69], [-7.44, 2.59, 16.8], [-5.98, 3.43, 18.06], [-8.92, 6.87, 6.76], [-7.44, 6.01, 8.99], [-8.93, 5.15, 10.16], [-8.93, 6.87, 11.32], [-7.44, 6.01, 13.53], [-8.94, 6.87, 15.68], [-8.94, 5.16, 16.8], [-7.49, 6.05, 18.01], [-2.97, 1.71, 6.76], [-1.49, 0.86, 8.99], [-2.98, 0.0, 10.16], [-2.98, 1.72, 11.32], [-1.49, 0.86, 13.53], [-2.96, 1.72, 15.78], [-2.99, 0.02, 16.91], [-1.58, 0.83, 18.33], [-4.46, 4.29, 6.76], [-2.98, 3.43, 8.99], [-4.46, 2.58, 10.16], [-4.46, 4.29, 11.32], [-2.98, 3.44, 13.53], [-4.44, 4.3, 15.75], [-4.46, 2.59, 16.88], [-2.96, 3.46, 18.15], [-5.95, 6.87, 6.76], [-4.46, 6.01, 8.99], [-5.95, 5.15, 10.16], [-5.95, 6.87, 11.32], [-4.46, 6.01, 13.53], [-5.95, 6.87, 15.71], [-5.96, 5.17, 16.86], [-4.5, 6.07, 18.12], [-14.87, 1.71, 6.76], [-13.39, 0.86, 8.99], [-0.0, 0.0, 10.16], [-14.88, 1.72, 11.32], [-13.39, 0.86, 13.53], [-14.89, 1.72, 15.84], [-16.34, 7.71, 16.82], [-13.35, 0.8, 18.19], [-1.49, 4.29, 6.76], [-14.88, 3.43, 8.99], [-1.49, 2.58, 10.16], [-1.49, 4.29, 11.32], [-14.88, 3.44, 13.53], [-1.48, 4.29, 15.81], [-1.48, 2.58, 17.02], [-14.86, 3.32, 18.52], [-2.97, 6.87, 6.76], [-1.49, 6.01, 8.99], [-2.98, 5.15, 10.16], [-2.98, 6.87, 11.32], [-1.49, 6.01, 13.53], [-2.97, 6.87, 15.79], [-2.95, 5.19, 16.96], [-1.34, 6.07, 18.14], [-14.61, 4.37, 34.2], [-2.3, 3.17, 32.26], [-5.5, 4.84, 32.8], [-1.8, 0.4, 32.73], [-4.37, 6.56, 32.78], [-4.59, 2.14, 32.14], [-2.9, 5.49, 32.32], [-5.73, 3.41, 31.63], [-14.34, 4.16, 30.99], [-1.43, 1.75, 30.47], [-3.35, 5.67, 30.29], [-4.25, 4.0, 30.5], [-2.24, 7.15, 30.25], [-14.74, 6.22, 29.67], [-1.91, 4.63, 29.52], [-3.8, 5.76, 28.47], [-5.81, 4.04, 28.13], [-3.48, 3.22, 27.77], [-1.28, 6.43, 27.67], [-2.33, 4.8, 27.63], [-2.64, 0.79, 27.33], [-0.81, 3.71, 27.14], [-3.87, 1.86, 26.48], [-2.96, 5.16, 25.83], [-5.1, 2.94, 25.64], [-1.43, 4.08, 25.34], [-2.49, 2.45, 25.3], [-15.17, 5.66, 25.2], [-3.41, 7.41, 24.83], [-14.88, 3.09, 24.23], [-1.96, 4.5, 23.47], [-4.03, 3.19, 23.48], [-2.15, 2.58, 21.82], [-14.86, 5.05, 21.75], [-15.44, 3.43, 22.47], [-1.0, 0.14, 22.37], [-4.64, 4.95, 21.74], [-13.28, 5.72, 20.92], [-1.53, 4.4, 19.2], [-3.14, 1.75, 19.19], [-6.01, 4.74, 20.33], [-7.54, 4.35, 19.02], [-3.56, 6.91, 19.5], [-2.37, 5.71, 21.35], [-4.49, 4.28, 19.11], [-5.19, 6.94, 34.2], [-7.75, 5.75, 32.26], [-10.95, 7.42, 32.8], [-7.25, 2.97, 32.73], [-8.34, 1.41, 32.78], [-10.04, 4.72, 32.14], [-6.86, 0.34, 32.32], [-11.19, 5.98, 31.63], [-4.92, 6.74, 30.99], [-6.88, 4.33, 30.47], [-7.31, 0.52, 30.29], [-9.7, 6.58, 30.5], [-6.21, 1.99, 30.25], [-3.83, 1.07, 29.67], [-7.37, 7.2, 29.52], [-7.77, 0.61, 28.47], [-11.27, 6.62, 28.13], [-8.93, 5.8, 27.77], [-5.25, 1.28, 27.67], [-7.79, 7.37, 27.63], [-8.09, 3.36, 27.33], [-6.26, 6.29, 27.14], [-9.32, 4.44, 26.48], [-6.93, 0.01, 25.83], [-10.56, 5.52, 25.64], [-6.89, 6.66, 25.34], [-7.94, 5.02, 25.3], [-4.26, 0.51, 25.2], [-7.38, 2.26, 24.83], [-5.43, 5.73, 24.33], [-7.4, 7.1, 23.48], [-9.48, 5.72, 23.55], [-7.3, 5.29, 21.7], [-3.75, 0.11, 21.85], [-5.83, 6.26, 22.58], [-6.19, 2.42, 22.72], [-10.33, 6.95, 21.8], [-2.12, 0.89, 20.89], [-6.09, 6.9, 19.1], [-10.4, 4.26, 19.1], [-9.18, 0.45, 20.39], [-11.83, 6.79, 19.21], [-6.02, 1.69, 19.07], [-6.23, 0.38, 21.24], [-8.94, 6.94, 19.1], [-9.16, 1.79, 34.2], [-11.72, 0.59, 32.26], [-14.92, 2.26, 32.8], [-12.7, 5.55, 32.73], [-13.79, 3.98, 32.78], [-15.5, 7.3, 32.14], [-12.32, 2.92, 32.32], [-0.28, 0.83, 31.63], [-8.89, 1.58, 30.99], [-12.34, 6.91, 30.47], [-12.77, 3.09, 30.29], [-13.67, 1.43, 30.5], [-11.66, 4.57, 30.25], [-9.29, 3.65, 29.67], [-11.34, 2.05, 29.52], [-13.22, 3.18, 28.47], [-0.36, 1.46, 28.13], [-12.9, 0.64, 27.77], [-10.7, 3.86, 27.67], [-11.76, 2.22, 27.63], [-13.54, 5.94, 27.33], [-10.23, 1.14, 27.14], [-14.78, 7.02, 26.48], [-12.38, 2.59, 25.83], [-14.52, 0.36, 25.64], [-10.85, 1.5, 25.34], [-13.4, 7.6, 25.3], [-9.71, 3.08, 25.2], [-12.83, 4.84, 24.83], [-9.44, 0.52, 24.29], [-11.36, 1.8, 23.42], [-13.61, 0.76, 23.5], [-13.33, 7.3, 21.99], [-8.57, 1.87, 21.56], [-10.29, 0.35, 22.59], [-12.14, 4.96, 22.28], [-13.74, 2.56, 21.71], [-7.43, 3.32, 21.7], [-8.93, 1.82, 18.97], [-14.54, 6.59, 19.29], [-14.67, 1.79, 20.28], [-14.87, 0.16, 19.21], [-13.22, 4.28, 19.23], [-11.35, 3.0, 21.26], [-11.82, 1.73, 19.1]], "relaxed_positions_A": [[-11.9, 1.71, 6.76], [-10.41, 0.86, 8.99], [-11.9, 0.0, 10.16], [-11.9, 1.72, 11.32], [-10.41, 0.86, 13.53], [-11.91, 1.71, 15.75], [-13.37, 7.72, 16.94], [-10.42, 0.83, 18.13], [-13.39, 4.29, 6.76], [-11.9, 3.43, 8.99], [-13.39, 2.58, 10.16], [-13.39, 4.29, 11.32], [-11.9, 3.44, 13.53], [-13.41, 4.28, 15.79], [-13.41, 2.57, 17.01], [-11.86, 3.42, 18.06], [-14.87, 6.87, 6.76], [-13.39, 6.01, 8.99], [-14.88, 5.15, 10.16], [-14.88, 6.87, 11.32], [-13.39, 6.01, 13.53], [-14.86, 6.87, 15.79], [-14.89, 5.15, 16.99], [-13.32, 5.96, 18.1], [-8.92, 1.71, 6.76], [-7.44, 0.86, 8.99], [-8.93, 0.0, 10.16], [-8.93, 1.72, 11.32], [-7.44, 0.86, 13.53], [-8.94, 1.72, 15.73], [-10.42, 7.72, 16.89], [-7.44, 0.86, 18.02], [-10.41, 4.29, 6.76], [-8.93, 3.43, 8.99], [-10.41, 2.58, 10.16], [-10.41, 4.29, 11.32], [-8.93, 3.44, 13.53], [-10.41, 4.28, 15.72], [-10.4, 2.57, 16.89], [-8.93, 3.47, 18.08], [-11.9, 6.87, 6.76], [-10.41, 6.01, 8.99], [-11.9, 5.15, 10.16], [-11.9, 6.87, 11.32], [-10.41, 6.01, 13.53], [-11.9, 6.86, 15.74], [-11.87, 5.14, 16.88], [-10.4, 6.0, 18.13], [-5.95, 1.71, 6.76], [-4.46, 0.86, 8.99], [-5.95, 0.0, 10.16], [-5.95, 1.72, 11.32], [-4.46, 0.86, 13.53], [-5.95, 1.73, 15.71], [-5.96, 0.01, 16.84], [-4.52, 0.87, 18.08], [-7.44, 4.29, 6.76], [-5.95, 3.43, 8.99], [-7.44, 2.58, 10.16], [-7.44, 4.29, 11.32], [-5.95, 3.44, 13.53], [-7.44, 4.3, 15.71], [-7.45, 2.58, 16.85], [-5.97, 3.39, 18.02], [-8.92, 6.87, 6.76], [-7.44, 6.01, 8.99], [-8.93, 5.15, 10.16], [-8.93, 6.87, 11.32], [-7.44, 6.01, 13.53], [-8.94, 6.87, 15.71], [-8.94, 5.15, 16.87], [-7.47, 6.02, 18.02], [-2.97, 1.71, 6.76], [-1.49, 0.86, 8.99], [-2.98, 0.0, 10.16], [-2.98, 1.72, 11.32], [-1.49, 0.86, 13.53], [-2.96, 1.73, 15.79], [-2.99, 0.02, 16.93], [-1.58, 0.85, 18.26], [-4.46, 4.29, 6.76], [-2.98, 3.43, 8.99], [-4.46, 2.58, 10.16], [-4.46, 4.29, 11.32], [-2.98, 3.44, 13.53], [-4.45, 4.31, 15.76], [-4.45, 2.59, 16.91], [-3.0, 3.48, 18.19], [-5.95, 6.87, 6.76], [-4.46, 6.01, 8.99], [-5.95, 5.15, 10.16], [-5.95, 6.87, 11.32], [-4.46, 6.01, 13.53], [-5.95, 6.88, 15.72], [-5.96, 5.16, 16.87], [-4.53, 6.05, 18.17], [-14.87, 1.71, 6.76], [-13.39, 0.86, 8.99], [-0.0, 0.0, 10.16], [-14.88, 1.72, 11.32], [-13.39, 0.86, 13.53], [-14.88, 1.74, 15.85], [-16.36, 7.73, 16.79], [-13.32, 0.85, 18.22], [-1.49, 4.29, 6.76], [-14.88, 3.43, 8.99], [-1.49, 2.58, 10.16], [-1.49, 4.29, 11.32], [-14.88, 3.44, 13.53], [-1.49, 4.3, 15.84], [-1.49, 2.6, 17.05], [-14.89, 3.41, 18.41], [-2.97, 6.87, 6.76], [-1.49, 6.01, 8.99], [-2.98, 5.15, 10.16], [-2.98, 6.87, 11.32], [-1.49, 6.01, 13.53], [-2.99, 6.86, 15.81], [-2.98, 5.19, 17.01], [-1.42, 6.09, 18.2], [-14.55, 4.21, 34.25], [-2.24, 3.01, 32.31], [-5.44, 4.68, 32.85], [-1.74, 0.24, 32.77], [-4.31, 6.4, 32.83], [-4.53, 1.99, 32.19], [-2.84, 5.34, 32.36], [-5.67, 3.25, 31.68], [-14.28, 4.0, 31.03], [-1.37, 1.6, 30.52], [-3.29, 5.51, 30.33], [-4.19, 3.85, 30.54], [-2.18, 6.99, 30.29], [-14.68, 6.07, 29.72], [-1.85, 4.47, 29.57], [-3.74, 5.6, 28.52], [-5.75, 3.88, 28.18], [-3.42, 3.06, 27.82], [-1.22, 6.28, 27.71], [-2.27, 4.64, 27.67], [-2.58, 0.63, 27.38], [-0.75, 3.56, 27.18], [-3.81, 1.71, 26.53], [-2.9, 5.01, 25.88], [-5.04, 2.78, 25.68], [-1.37, 3.92, 25.38], [-2.43, 2.29, 25.34], [-15.11, 5.5, 25.24], [-3.35, 7.26, 24.88], [-14.82, 3.0, 24.2], [-1.92, 4.43, 23.53], [-4.0, 3.08, 23.54], [-2.11, 2.66, 21.76], [-14.81, 5.04, 21.75], [-15.41, 3.43, 22.48], [-0.97, 0.18, 22.46], [-4.42, 4.85, 21.82], [-13.31, 5.84, 20.84], [-1.55, 4.4, 19.23], [-3.11, 1.73, 19.22], [-6.06, 4.76, 20.74], [-7.39, 4.34, 19.1], [-3.45, 6.86, 19.46], [-2.23, 5.77, 21.42], [-4.63, 4.32, 19.22], [-5.13, 6.79, 34.25], [-7.69, 5.59, 32.31], [-10.89, 7.26, 32.85], [-7.19, 2.82, 32.77], [-8.28, 1.25, 32.83], [-9.98, 4.56, 32.19], [-6.8, 0.18, 32.36], [-11.13, 5.83, 31.68], [-4.86, 6.58, 31.03], [-6.82, 4.17, 30.52], [-7.26, 0.36, 30.33], [-9.65, 6.42, 30.54], [-6.15, 1.84, 30.29], [-3.78, 0.91, 29.72], [-7.31, 7.05, 29.57], [-7.71, 0.45, 28.52], [-11.21, 6.46, 28.18], [-8.87, 5.64, 27.82], [-5.19, 1.12, 27.71], [-7.73, 7.22, 27.67], [-8.03, 3.21, 27.38], [-6.2, 6.13, 27.18], [-9.26, 4.28, 26.53], [-6.87, -0.14, 25.88], [-10.5, 5.36, 25.68], [-6.83, 6.5, 25.38], [-7.88, 4.87, 25.34], [-4.2, 0.35, 25.24], [-7.32, 2.1, 24.88], [-5.39, 5.51, 24.36], [-7.2, 6.88, 23.47], [-9.38, 5.57, 23.54], [-7.78, 4.97, 21.64], [-3.56, -0.0, 21.76], [-5.54, 6.23, 22.63], [-6.21, 2.03, 22.66], [-9.98, 7.44, 22.11], [-2.05, 0.96, 20.92], [-6.09, 6.9, 19.13], [-10.4, 4.28, 19.14], [-9.01, 1.14, 21.03], [-11.84, 6.84, 19.22], [-5.99, 1.69, 19.11], [-6.15, -0.01, 21.15], [-8.92, 6.89, 19.11], [-9.1, 1.63, 34.25], [-11.66, 0.44, 32.31], [-14.86, 2.11, 32.85], [-12.65, 5.39, 32.77], [-13.73, 3.83, 32.83], [-15.44, 7.14, 32.19], [-12.26, 2.76, 32.36], [-0.22, 0.67, 31.68], [-8.83, 1.43, 31.03], [-12.28, 6.75, 30.52], [-12.71, 2.94, 30.33], [-13.61, 1.27, 30.54], [-11.6, 4.41, 30.29], [-9.23, 3.49, 29.72], [-11.28, 1.89, 29.57], [-13.16, 3.03, 28.52], [-0.3, 1.31, 28.18], [-12.84, 0.49, 27.82], [-10.65, 3.7, 27.71], [-11.7, 2.06, 27.67], [-13.48, 5.78, 27.38], [-10.17, 0.98, 27.18], [-14.72, 6.86, 26.53], [-12.32, 2.43, 25.88], [-14.46, 0.21, 25.68], [-10.79, 1.35, 25.38], [-13.34, 7.44, 25.34], [-9.65, 2.93, 25.24], [-12.77, 4.68, 24.88], [-9.46, 0.27, 24.43], [-11.22, 1.55, 23.4], [-13.59, 0.75, 23.57], [-13.5, 7.41, 21.89], [-9.24, 2.96, 21.55], [-10.35, -0.07, 22.74], [-11.97, 5.53, 22.44], [-13.76, 2.5, 21.77], [-7.37, 3.1, 21.8], [-8.9, 1.76, 19.13], [-14.59, 6.57, 19.35], [-14.66, 1.76, 20.3], [-14.86, 0.21, 19.15], [-13.22, 4.29, 19.29], [-11.56, 3.23, 21.31], [-11.81, 1.75, 19.17]], "largest_force_eV_per_A": 0.145}, "notes_on_the_results": {"warnings": ["The joined cell has rearranged, moving an atom of O in Sr₂Ru₃O₁₀ by 2.5 Å, and another search could end elsewhere.", "The crystals have begun to react or mix, and the values include that. These atoms have lost at least half of their shortest bonds to their own crystal, and are bonded to the other: 12 O of Sr₂Ru₃O₁₀ (from Ru to Ti) and 1 Ru of Sr₂Ru₃O₁₀ (from O to Ti).", "In the joined cell, through much of the slab of Sr₂Ru₃O₁₀, some distances between neighbours have changed by about 0.6 Å beyond any strain, so it may no longer have the structure that is named."]}, "run_times": ["structure search with the learned potential PET-MAD and D3 (255 atoms): 822 s on 16 vCPUs (Intel Xeon).", "r²SCAN+rVV10 relaxation of a slab in our DFT code, 3 runs (120 to 255 atoms): 121 to 3,278 s each on 16 vCPUs (AMD EPYC, Intel Xeon).", "r²SCAN+rVV10 single point of a slab in our DFT code, 3 runs (120 to 255 atoms): 124 to 786 s each on 16 vCPUs (Intel Xeon)."]}